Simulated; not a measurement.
{"material": "amorphous SiO₂/largely crystalline HfO₂ with an oxide layer of 50% In and 50% Sc", "family": "dipole layers between amorphous silica and largely crystalline hafnia", "design": {"dopant": "In", "codopant": "Sc", "share": 50}, "added_cations_1e14_per_cm2": {"In": 3.63, "Sc": 3.63}, "method": "Learned potentials made this structure. NEP89 quenched the two films, and PET-MAD relaxed them, and then, with every mass set to 25 u, melted the middle of the stack at 5000 K, held it at 3200 K for 4.5 ps, cooled it to 1400 K in 9 ps and then to 100 K, and relaxed it. r²SCAN at 500 eV (PAW, Γ point, dipole correction) then relaxed it for up to 12 steps, towards 0.12 eV/Å. Atoms tagged 0 stayed where the potentials put them, and those tagged 2 moved as one body. The undoped stacks' and crystalline oxides' values were calculated beforehand in the DFT code, with the same PAW files. A threshold shift is the vacuum step of a blank, which is the same stack with a layer of HfO₂, less this stack's.", "check_against_measurements": "This method missed its check: for six elements, differences between mean shifts were 0.32 V off, where 0.25 was allowed and predicting no change gives 0.44. That supports a large change's direction, and not its size. The other quantities are unchecked. No measured shift was compared for In. Measured with Sc alone, in other stacks: −0.05 V for a whole film of its oxide, with fixed charge taken out (Adachi et al., ECS Transactions 11(4), 157, 2007).", "limits": "There is no silicon channel, gate metal or fixed charge, and the layer was put at the interface by hand. The potentials have no explicit long-range electrostatics. PET-MAD's energies favour large dipoles more than r²SCAN's do, so it probably exaggerates differences between layers. The slab's free faces can set its gap. The melt's height is fixed by an assumed volume for each oxide, which the added thickness mostly repeats.", "note": "This is one small glass. Its step scatters from glass to glass by 0.6 to 1.2 V, depending on the layer, so only the mean of many is a prediction. A state's shares are as the DFT code divides it among the atoms, and another division would give other shares.", "zero_of_the_shifts": "The blank only adds HfO₂ to HfO₂, which should shift nothing, yet its vacuum step lies 0.26 ± 0.05 V from that of the stack with no layer, for an unknown cause. So the zero of these shifts is unsure by about that much, and those from the blank were mostly more negative than the measured ones. This layer's mean shift is negative from the blank and positive from the stack with no layer, so the calculation doesn't show which way it moves a threshold.", "threshold_shift_of_all_cells_V": {"mean": -0.08, "standard_error": 0.066, "cells": 127, "mean_from_the_stack_with_no_layer": 0.192}, "r2SCAN": {"vacuum_step_hafnia_less_silica_eV": -1.707, "slab_gap_eV": 3.765, "highest_filled_state_shares": {"O": 0.95, "Si": 0.01, "Hf": 0.02, "Sc": 0.02, "In": 0.01}, "lowest_empty_state_shares": {"O": 0.53, "Si": 0.04, "Hf": 0.09, "Sc": 0.07, "In": 0.27}, "threshold_shift_V": -0.296, "largest_force_left_eV_per_angstrom": 0.043, "dopants": {"In": {"effective_coordination_number": 5.03, "oxygen_bond_angstrom": 2.156, "share_of_its_oxygens_on_Si": 0.32, "share_of_its_oxygens_on_Hf": 0.64}, "Sc": {"effective_coordination_number": 5.0, "oxygen_bond_angstrom": 2.087, "share_of_its_oxygens_on_Si": 0.4, "share_of_its_oxygens_on_Hf": 0.5}}, "Si_O_Si_bridges": 43, "oxygens_on_one_Si": 10, "O_O_bonds": 0}, "structure_from_the_learned_potentials": {"cell_angstrom": [10.5, 10.5, 30.0], "elements": "O O Si O Si Si Si O O O O Si O O O O O O O Si O Si O Si O Si Si O O Si O Si O O O O O Si O O Si O Si Si O O Si O O O O Si Si O O O Si O Si O O O O O O O O Si O Si Si O Hf O O Hf O Hf O O Hf O Hf O O O O O Hf Hf O O Hf O O O O Hf O O Hf O O O O O O O Hf Hf O O O O Hf O Hf O Hf Hf O O Hf Hf Hf O O Hf O O Hf O Hf O O O O Hf O Hf O O O O O O O O O Sc In O O O Sc Sc In In O O O Sc In O", "tags": "01110001101101101001010101101101101111000100010111111011000110001001110122111111122221211221121121211211112212212122222112221121222221112211212111111111111111111111", "positions_angstrom": [[1.367, 3.552, 9.472], [0.582, 4.902, 11.604], [6.866, 4.904, 10.022], [4.835, 4.917, 12.967], [2.68, 0.043, 7.677], [1.785, 3.06, 7.976], [7.221, 2.867, 6.361], [4.333, 9.934, 13.334], [8.939, 8.626, 11.239], [1.906, 1.447, 7.909], [8.263, 0.603, 11.492], [4.921, 8.83, 12.315], [5.672, 4.278, 9.064], [7.849, 8.56, 14.203], [5.108, 7.441, 13.091], [3.459, 10.0, 9.023], [3.966, 9.24, 15.907], [0.466, 3.497, 7.051], [2.461, 7.602, 9.003], [3.662, 10.282, 14.765], [6.526, 1.433, 5.96], [1.691, 4.358, 14.803], [8.234, 2.994, 7.713], [7.721, 9.704, 10.983], [9.153, 5.465, 6.983], [5.895, 6.093, 12.684], [10.181, 2.498, 13.351], [6.089, 9.77, 7.194], [8.742, 3.109, 13.264], [5.668, 1.82, 14.487], [8.081, 5.749, 9.301], [0.065, 8.784, 11.284], [3.039, 3.563, 14.284], [5.876, 3.805, 6.574], [2.096, 0.1, 14.483], [0.822, 7.391, 11.682], [6.329, 9.29, 11.707], [1.382, 3.58, 11.114], [10.291, 7.312, 8.296], [7.688, 7.738, 7.771], [4.943, 3.433, 7.884], [10.078, 1.001, 14.069], [8.811, 6.591, 8.104], [9.366, 3.856, 6.831], [3.839, 0.305, 6.529], [3.82, 8.538, 11.156], [5.399, 0.698, 6.926], [2.957, 3.541, 11.628], [0.624, 2.412, 12.005], [6.258, 6.0, 11.107], [1.768, 4.332, 16.412], [0.5, 6.136, 12.651], [8.337, 7.009, 14.249], [5.242, 8.067, 8.984], [7.443, 3.658, 10.792], [3.383, 1.346, 18.74], [3.756, 8.474, 9.555], [8.5, 3.417, 5.441], [6.584, 8.789, 8.361], [5.071, 2.384, 13.005], [1.518, 5.693, 13.884], [1.533, 9.385, 7.38], [3.312, 3.668, 7.674], [7.314, 9.8, 9.41], [6.851, 0.806, 14.108], [0.505, 9.265, 9.773], [5.182, 1.82, 8.116], [0.607, 10.196, 14.04], [8.445, 1.477, 16.876], [3.936, 3.618, 12.918], [1.046, 8.33, 8.559], [0.563, 9.749, 12.492], [8.461, 9.653, 23.024], [4.963, 0.589, 24.552], [6.82, 4.146, 19.01], [1.454, 0.259, 18.95], [1.464, 9.415, 20.799], [6.921, 3.028, 17.166], [8.561, 9.36, 20.55], [4.866, 4.095, 20.83], [10.086, 2.521, 20.498], [10.208, 5.521, 22.743], [1.457, 4.402, 23.028], [3.211, 0.265, 22.74], [3.209, 5.512, 22.734], [1.557, 7.409, 16.483], [10.211, 0.27, 22.732], [6.511, 9.358, 18.924], [1.43, 5.35, 19.308], [6.711, 6.988, 24.125], [1.459, 0.587, 24.553], [4.938, 3.672, 17.41], [4.904, 0.08, 19.326], [1.456, 3.029, 24.503], [1.37, 1.594, 17.24], [10.355, 3.865, 18.989], [4.956, 3.031, 24.506], [8.618, 5.264, 19.18], [3.209, 2.987, 22.546], [4.83, 9.382, 20.932], [6.597, 2.775, 20.493], [8.458, 5.841, 24.559], [3.276, 9.245, 18.789], [6.302, 3.033, 15.292], [1.44, 6.847, 20.701], [1.514, 4.159, 20.963], [10.21, 8.244, 22.546], [6.71, 8.242, 22.542], [6.896, 7.9, 20.373], [10.211, 6.991, 24.131], [4.96, 5.839, 24.548], [10.259, 6.505, 18.693], [10.211, 2.994, 22.545], [8.527, 4.072, 20.894], [3.211, 6.986, 24.121], [3.21, 8.238, 22.537], [10.212, 1.737, 24.126], [6.712, 0.27, 22.735], [6.711, 1.735, 24.13], [3.214, 2.76, 20.461], [10.066, 1.051, 19.013], [8.461, 0.588, 24.552], [1.46, 9.652, 23.024], [3.21, 1.736, 24.131], [10.278, 8.063, 20.325], [2.817, 3.899, 18.842], [8.46, 8.283, 24.498], [3.241, 7.927, 20.429], [4.959, 8.28, 24.496], [8.462, 3.029, 24.5], [4.96, 4.398, 23.027], [6.711, 5.517, 22.736], [8.46, 4.404, 23.03], [1.477, 1.603, 20.517], [3.053, 6.52, 18.813], [8.617, 6.778, 20.709], [1.462, 8.281, 24.497], [4.962, 9.652, 23.024], [8.19, 9.368, 16.967], [8.223, 0.197, 18.673], [1.462, 5.84, 24.554], [0.155, 9.113, 18.53], [6.705, 2.99, 22.549], [8.577, 4.181, 17.206], [7.29, 6.734, 18.658], [0.413, 3.346, 14.572], [7.148, 6.024, 13.709], [5.093, 6.914, 20.316], [5.104, 6.804, 17.031], [8.376, 10.268, 15.108], [7.322, 2.226, 12.131], [6.462, 1.44, 18.57], [9.628, 6.531, 13.391], [10.329, 9.323, 15.157], [10.309, 7.951, 16.81], [3.116, 2.831, 17.153], [6.922, 7.684, 16.844], [10.217, 2.829, 16.971], [8.65, 6.812, 15.86], [4.359, 1.215, 15.283], [4.964, 1.538, 20.732], [3.321, 7.817, 17.106], [4.965, 5.393, 18.74], [8.218, 1.572, 20.447]]}, "structure_after_r2SCAN": {"cell_angstrom": [10.5, 10.5, 30.0], "elements": "O O Si O Si Si Si O O O O Si O O O O O O O Si O Si O Si O Si Si O O Si O Si O O O O O Si O O Si O Si Si O O Si O O O O Si Si O O O Si O Si O O O O O O O O Si O Si Si O Hf O O Hf O Hf O O Hf O Hf O O O O O Hf Hf O O Hf O O O O Hf O O Hf O O O O O O O Hf Hf O O O O Hf O Hf O Hf Hf O O Hf Hf Hf O O Hf O O Hf O Hf O O O O Hf O Hf O O O O O O O O O Sc In O O O Sc Sc In In O O O Sc In O", "tags": "01110001101101101001010101101101101111000100010111111011000110001001110122111111122221211221121121211211112212212122222112221121222221112211212111111111111111111111", "positions_angstrom": [[1.367, 3.552, 9.472], [0.488, 4.935, 11.507], [6.865, 4.905, 10.014], [4.776, 4.905, 12.961], [2.68, 0.043, 7.677], [1.785, 3.06, 7.976], [7.221, 2.867, 6.361], [4.336, 9.929, 13.25], [8.956, 8.602, 11.248], [1.906, 1.447, 7.909], [8.336, 0.561, 11.478], [4.948, 8.796, 12.283], [5.672, 4.278, 9.064], [7.643, 8.406, 14.246], [5.111, 7.415, 13.078], [3.459, 10.0, 9.023], [4.231, 9.292, 15.85], [0.466, 3.497, 7.051], [2.461, 7.602, 9.003], [3.718, 10.246, 14.702], [6.526, 1.433, 5.96], [1.671, 4.446, 14.744], [8.234, 2.994, 7.713], [7.745, 9.681, 10.969], [9.153, 5.465, 6.983], [5.854, 6.046, 12.652], [10.207, 2.517, 13.316], [6.089, 9.77, 7.194], [8.751, 3.067, 13.244], [5.596, 1.795, 14.238], [8.081, 5.749, 9.301], [0.077, 8.808, 11.265], [2.983, 3.556, 14.251], [5.876, 3.805, 6.574], [2.122, -0.087, 14.505], [0.861, 7.441, 11.671], [6.362, 9.249, 11.692], [1.339, 3.628, 11.082], [10.291, 7.312, 8.296], [7.688, 7.738, 7.771], [4.943, 3.433, 7.884], [10.196, 1.039, 14.056], [8.811, 6.591, 8.104], [9.366, 3.856, 6.831], [3.839, 0.305, 6.529], [3.827, 8.512, 11.148], [5.399, 0.698, 6.926], [2.894, 3.655, 11.586], [0.635, 2.445, 11.976], [6.206, 5.985, 11.074], [1.8, 4.485, 16.337], [0.464, 6.161, 12.558], [8.289, 6.895, 14.159], [5.242, 8.067, 8.984], [7.462, 3.667, 10.787], [3.396, 1.236, 18.334], [3.756, 8.474, 9.555], [8.5, 3.417, 5.441], [6.584, 8.789, 8.361], [4.912, 2.335, 12.815], [1.503, 5.715, 13.756], [1.533, 9.385, 7.38], [3.312, 3.668, 7.674], [7.314, 9.8, 9.41], [6.775, 0.764, 13.873], [0.505, 9.265, 9.773], [5.182, 1.82, 8.116], [0.639, 10.181, 13.94], [8.386, 1.334, 16.457], [3.87, 3.622, 12.863], [1.046, 8.33, 8.559], [0.619, 9.859, 12.368], [8.478, 9.548, 22.612], [4.98, 0.483, 24.139], [6.841, 4.023, 18.624], [1.478, 0.169, 18.562], [1.478, 9.305, 20.432], [6.922, 2.924, 16.793], [8.549, 9.277, 20.138], [4.901, 3.974, 20.444], [10.129, 2.46, 20.098], [10.225, 5.416, 22.33], [1.473, 4.296, 22.616], [3.228, 0.16, 22.327], [3.226, 5.407, 22.321], [1.598, 7.498, 16.064], [10.228, 0.165, 22.319], [6.48, 9.206, 18.493], [1.465, 5.216, 18.822], [6.728, 6.883, 23.712], [1.476, 0.482, 24.14], [4.96, 3.566, 17.047], [4.9, -0.042, 18.903], [1.473, 2.924, 24.09], [1.401, 1.539, 16.859], [10.378, 3.767, 18.558], [4.972, 2.925, 24.094], [8.62, 5.178, 18.756], [3.225, 2.881, 22.134], [4.856, 9.272, 20.52], [6.599, 2.65, 20.095], [8.475, 5.735, 24.146], [3.247, 9.136, 18.432], [6.296, 3.041, 14.922], [1.453, 6.72, 20.252], [1.492, 4.044, 20.535], [10.226, 8.138, 22.133], [6.726, 8.137, 22.129], [6.879, 7.784, 19.975], [10.227, 6.886, 23.718], [4.977, 5.734, 24.135], [10.271, 6.418, 18.271], [10.228, 2.889, 22.132], [8.573, 4.0, 20.477], [3.228, 6.88, 23.709], [3.227, 8.133, 22.125], [10.228, 1.632, 23.714], [6.728, 0.164, 22.322], [6.728, 1.63, 23.717], [3.241, 2.634, 20.074], [10.074, 1.0, 18.566], [8.478, 0.482, 24.14], [1.477, 9.547, 22.611], [3.227, 1.63, 23.718], [10.314, 7.938, 19.94], [2.901, 3.792, 18.497], [8.476, 8.177, 24.085], [3.24, 7.81, 20.035], [4.976, 8.175, 24.083], [8.479, 2.924, 24.087], [4.976, 4.292, 22.615], [6.728, 5.412, 22.324], [8.477, 4.299, 22.617], [1.491, 1.488, 20.115], [3.085, 6.424, 18.398], [8.627, 6.699, 20.29], [1.479, 8.176, 24.084], [4.978, 9.546, 22.611], [8.309, 9.257, 16.75], [8.239, 0.081, 18.397], [1.479, 5.734, 24.141], [0.202, 9.027, 18.2], [6.722, 2.885, 22.136], [8.573, 4.046, 16.826], [7.217, 6.591, 18.278], [0.397, 3.421, 14.527], [7.127, 5.888, 13.627], [5.086, 6.798, 19.94], [5.112, 6.684, 16.61], [8.355, 10.232, 14.942], [7.367, 2.191, 12.071], [6.486, 1.313, 18.214], [9.567, 6.542, 13.238], [10.226, 9.235, 14.863], [10.308, 7.857, 16.528], [3.146, 2.751, 16.771], [6.876, 7.699, 16.501], [10.166, 2.637, 16.643], [8.695, 6.671, 15.722], [4.324, 1.245, 15.139], [4.974, 1.412, 20.326], [3.356, 7.724, 16.75], [5.013, 5.312, 18.325], [8.262, 1.492, 20.092]]}, "run_times": ["melt and quench of 2 cells with the learned potential PET-MAD, 64 runs (164 atoms): 2,557 to 7,213 s each on 4 vCPUs (AMD EPYC, Intel Xeon).", "r²SCAN relaxation, 128 runs (164 atoms): 101 to 719 s each on 16 vCPUs (AMD EPYC, Intel Xeon).", "HSE06 single point, 4 runs (164 atoms): 594 to 761 s each on 16 vCPUs (AMD EPYC, Intel Xeon)."]}